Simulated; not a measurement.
{"what": "Modifying a surface, as before an etch: added N, on bare Nb(110)", "coverage": "12 N atoms in the cell, which is 13.0 per nm², or 1 for each (1×1) cell of the unreconstructed face", "series": "The coverage changes, through 1, 3, 4, 6, 9, 12 and 18 in the cell.", "method": "Plane-wave PAW DFT in our DFT code, with a smooth cutoff centred on 570 eV, a shifted 3×4 mesh, a dipole correction, and Gaussian smearing of 0.2 eV, extrapolated to zero. Slabs and gases were relaxed in r²SCAN+rVV10. RPBE and rev-vdW-DF2 are single points on the r²SCAN+rVV10 structures and lattice, and of those only rev-vdW-DF2 has dispersion. The cell keeps the untreated lattice, so a modified layer can be strained. Energies have no zero-point, thermal or spin–orbit terms, and none is a barrier. Each slab's energy had a search for lower electronic states, spin-polarised ones included. Each gas is the lowest of a few shapes, in each functional's own lowest spin, which needn't be the measured ground state.", "starting_surface": "Nb₆₀, over 92.1 Å². The slab was cut from the bulk crystal, with 5 atomic layers. The lowest 2 are held at the bulk's places.", "search": "Basin hopping with short anneals, on the learned potentials PET-MAD-XS and PET-MAD-S (1.6), which have no spin, tried 20,761 structures, with the added atoms on the surface, in its bonds and beneath it. From the lowest, 200 more were tried on another learned potential. The lowest structures at a lower coverage (repeated at other sites) and with other added elements were also tried here, first on a learned potential. The surface's own atoms could move, but none was added or lost. A structure didn't count if a molecule had come off, if two like added atoms had bonded, if one lay among the held atoms, or if it stood over 6 Å above the starting top. DFT calculated 17 of them and relaxed 7, with PET-MAD-S choosing the optimiser's steps. DFT ranked them without spin, apart from the few that had a search for lower states, and then tried 13 of the others again with spin. The lowest in this cell needn't be the real surface's form, nor one that it can reach.", "known_errors": "This kind's check against measurements passed for structures, and missed for energies and levels. In r²SCAN+rVV10, 25 bond lengths of adatoms on metals, Si and Ge were off by a mean 1.3% (0.03 Å), and the commonest site was right in all 30 layers, though for I on Ni(100) the lowest structure was a rebuilt one, and not the measured overlayer. It overbound H, O, Cl and I on metals by a mean 12% of the bond to the free atom (0.41 eV in 14 cases, against a mark of 8%), and by 28% in the four with a halogen. On those 14, rev-vdW-DF2 erred by 12% and RPBE by 5%. They take the lowest calculated coverage, which can be below the measured one. In r²SCAN+rVV10, eight changes of a work function, ionisation energy or electron affinity were off by a mean 38% (0.51 eV, against a mark of 25%), and 11 of 12 measured signs were right. The largest error was 87% (2.6 eV), for O on diamond, where the search found a rebuilt layer that the real surface needn't have. Against nine measured enthalpies of reactions among main-group gases, the bare electronic energies were off by a mean 2% (0.16 eV) in r²SCAN+rVV10, 8% in RPBE, 5% in rev-vdW-DF2 and 2% in HSE06. Against four of tungsten's fluorides, which also lack spin–orbit coupling, r²SCAN+rVV10 overbound by a mean 7% (0.9 eV). Removal energies haven't been checked against measurements, and aren't etch rates. They can jump by several eV between coverages, with how well the hole heals. Of about 1,600 whose remaining atoms another calculation also reached, a fifth were over 10% lower with the rest in its lowest known form. RPBE's removal energies can be far below the others'. In one test each on Si, TiN and HfO₂, relaxing the slabs in RPBE at its own volume raised them by 1, 5 and 19% (up to 0.65 eV), which closed under a fifth of that difference. A second search, twice as hard and from another seed, ended over 0.05 eV a cell above or below the first in 3 of 78 plain overlayers, and in 33 of 76 rebuilt layers. Those 33 differed by a median 3% of the mean reaction energy (0.04 eV), and four by over 10%. On the same structures and one k-point, VASP differed from our DFT code by a mean 0.7% in both 173 reaction energies (0.01 eV) and 100 removal energies (0.03 eV). Lower structures can still have been missed. A rebuilt layer's shift of levels depends on the structure that its search ended in, which all the methods share. In 76 such layers a second search moved it by a mean 22% (0.24 eV) in r²SCAN+rVV10, and by up to 2 eV, with a change of sign. It moved 78 plain overlayers' shifts by a mean 4%, and seven of those by 0.05 to 0.5 eV.", "lowest_structure_in_r²SCAN+rVV10": "Back bonds broken in the cell: 4. Added atoms that lie beneath a neighbour: 6. New bonds among the surface's own atoms: 2 Nb–Nb.", "reaction_energies_eV (negative is downhill)": [{"reaction": "1/2 N₂(g) → N(surface)", "mean_from_the_starting_surface": {"r²SCAN+rVV10": -2.88, "RPBE": -2.06, "rev-vdW-DF2": -2.62}, "methods_on_its_sign": "they agree", "mean_from_9_to_12_in_the_cell": {"r²SCAN+rVV10": -2.8, "RPBE": -1.94, "rev-vdW-DF2": -2.54}}, {"reaction": "N(g) → N(surface)", "mean_from_the_starting_surface": {"r²SCAN+rVV10": -7.67, "RPBE": -7.12, "rev-vdW-DF2": -7.78}, "methods_on_its_sign": "they agree"}, {"reaction": "NH₃(g) → N(surface) + 3/2 H₂(g)", "mean_from_the_starting_surface": {"r²SCAN+rVV10": -1.88, "RPBE": -1.26, "rev-vdW-DF2": -1.78}, "methods_on_its_sign": "they agree"}], "taking_off_an_atom": {"about": "The energy to take one atom of the surface into the gas, alone or with ligands from within 5 Å. PET-MAD-S ranked up to 12 unlike atoms that have enough within that reach, mostly with only their own and the nearest others, and DFT relaxed what the easiest of those left behind. That had no further search, so each value is an upper bound on its reaction's energy in this cell. A lone atom was taken from a modified site. Bonds and moves are net changes, since a like atom can drop into the hole. Only these products were tried.", "from_this_surface": [{"leaves_as": "Nb(g)", "its_unpaired_electrons_in_r²SCAN+rVV10": 5, "energy_eV": {"r²SCAN+rVV10": 8.34, "RPBE": 7.77, "rev-vdW-DF2": 8.76}, "methods_on_the_sign": "they agree", "bonds_cut": {"Nb–Nb": 6, "Nb–N": 2}, "net_bonds_gained_by_the_rest": {"Nb–N": 1, "Nb–Nb": 2}, "atoms_tried": 6, "largest_move_of_the_rest_Å": 1.48}], "from_the_starting_surface": [{"leaves_as": "Nb(g)", "its_unpaired_electrons_in_r²SCAN+rVV10": 5, "energy_eV": {"r²SCAN+rVV10": 8.08, "RPBE": 7.62, "rev-vdW-DF2": 8.63}, "methods_on_the_sign": "they agree", "bonds_cut": {"Nb–Nb": 6}, "atoms_tried": 2, "largest_move_of_the_rest_Å": 0.13}]}, "the_modified_layer": {"about": "All in r²SCAN+rVV10, as means over each group. For the surface's own atoms, two numbers are the values before and after the modification. Bonds are judged by distance. A back bond joins two of the starting surface's atoms, other than H and terminal groups, and counts as broken once it's 25% longer or another atom has gone into it. ICOHP (more negative for a stronger covalent bond, and not a bond energy) and the bond order ICOBI come from our DFT code's own, still provisional projection, and compare only between bonds of the same elements. Bader's charges are left out where their basins are in doubt. Löwdin's depend on the projection, and show only trends.", "added_atoms": [{"atoms": "6 N, bonded to 6 Nb, with at least one of those over 0.6 Å above it", "height_over_those_Å": 0.01, "Bader_charge_e": -1.74, "Löwdin_charge_e": -0.68, "N–Nb": {"length_Å": 2.163, "range_Å": [2.02, 2.34], "ICOHP_eV": -3.48, "ICOBI": 0.47}}, {"atoms": "4 N, bonded to 4 Nb", "height_over_those_Å": 0.73, "Bader_charge_e": -1.56, "Löwdin_charge_e": -0.75, "N–Nb": {"length_Å": 2.133, "range_Å": [1.98, 2.35], "ICOHP_eV": -4.33, "ICOBI": 0.65}}, {"atoms": "2 N, bonded to 5 Nb", "height_over_those_Å": 0.53, "Bader_charge_e": -1.69, "Löwdin_charge_e": -0.73, "N–Nb": {"length_Å": 2.132, "range_Å": [2.02, 2.29], "ICOHP_eV": -3.95, "ICOBI": 0.55}}], "lowest_and_highest_added_atom_over_the_starting_top_Å": [-3.3, 1.42], "mean_distance_to_the_nearest_like_added_atom_Å": {"N": 3.28}, "the_surface's_atoms": [{"atoms": "16 Nb, bonded to 1 N of the added atoms", "rise_Å": 0.08, "Bader_charge_e": [0.04, 0.31], "change_of_Löwdin_charge_e": 0.13, "back_bonds_an_atom": {"before": 8.0, "kept": 8.0, "new": {"Nb": 0.2}}, "kept_back_bonds": {"to": "Nb", "length_Å": [2.848, 2.917], "ICOHP_eV": [-1.85, -1.64], "ICOBI": [0.452, 0.405]}}, {"atoms": "14 Nb, bonded to 2 N of the added atoms", "rise_Å": 0.35, "Bader_charge_e": [0.01, 0.66], "change_of_Löwdin_charge_e": 0.3, "back_bonds_an_atom": {"before": 7.1, "kept": 6.7, "broken": 0.4, "new": {"Nb": 1.1}}, "kept_back_bonds": {"to": "Nb", "length_Å": [2.833, 2.93], "ICOHP_eV": [-1.97, -1.5], "ICOBI": [0.514, 0.378]}}, {"atoms": "6 Nb, bonded to 3 N of the added atoms", "rise_Å": 0.54, "Bader_charge_e": [-0.1, 1.0], "change_of_Löwdin_charge_e": 0.53, "back_bonds_an_atom": {"before": 6.0, "kept": 5.7, "broken": 0.3, "new": {"Nb": 1.3}}, "kept_back_bonds": {"to": "Nb", "length_Å": [2.83, 2.905], "ICOHP_eV": [-2.13, -1.38], "ICOBI": [0.602, 0.358]}}], "broken_back_bonds_in_the_cell": 4}, "levels_eV": {"work_function_before_and_after": {"r²SCAN+rVV10": [4.69, 4.17], "RPBE": [4.38, 3.92], "rev-vdW-DF2": [4.72, 4.35]}, "its_change": {"r²SCAN+rVV10": -0.52, "RPBE": -0.47, "rev-vdW-DF2": -0.37}}, "other_structures": {"others_that_r²SCAN+rVV10_relaxed_to_within_0.01_to_0.2_eV_a_cell": 0, "some_with_other_sites_or_bonds (which needn't be the next lowest)": [{"r²SCAN+rVV10_energy_above_this_one_eV_a_cell": 0.31, "added_atoms": "4 N bonded to 4 Nb; 4 N bonded to 6 Nb, with at least one of those over 0.6 Å above it; 2 N bonded to 5 Nb; 2 N bonded to 5 Nb, with at least one of those over 0.6 Å above it. Broken bonds of the surface's own: 4. New ones: 2."}]}, "structure": {"about": "Relaxed in r²SCAN+rVV10, in Cartesian Å, and without its 24 deepest atoms.", "cell": [[10.925, 0.0, 0.0], [-3.973, 8.427, 0.0], [0.0, 0.0, 29.0]], "added": ["N 2.93 7.44 12.65", "N -0.54 3.23 12.64", "N 7.09 8.07 12.36", "N 3.62 3.86 12.36", "N 6.31 2.66 11.72", "N -1.14 6.87 11.72", "N 6.09 6.46 10.49", "N 2.62 2.25 10.49", "N 3.58 7.88 8.00", "N 0.11 3.67 8.00", "N -1.90 7.83 7.92", "N 5.55 3.62 7.92"], "others": ["Nb 5.17 7.35 12.13", "Nb 1.69 3.14 12.13", "Nb 0.74 7.61 11.81", "Nb 8.19 3.40 11.81", "Nb -0.68 1.50 11.69", "Nb 2.79 5.71 11.69", "Nb 7.83 6.19 11.60", "Nb 4.35 1.97 11.60", "Nb -0.36 4.90 11.58", "Nb 7.09 0.69 11.58", "Nb 1.91 0.36 11.54", "Nb 5.38 4.58 11.54", "Nb 6.22 2.47 9.44", "Nb -1.23 6.68 9.44", "Nb 4.26 6.61 9.41", "Nb 0.79 2.40 9.41", "Nb -1.75 3.96 9.19", "Nb 1.73 8.17 9.19", "Nb 8.60 1.09 9.18", "Nb 1.15 5.31 9.18", "Nb -3.78 8.06 9.15", "Nb 3.67 3.85 9.15", "Nb 6.63 5.18 8.96", "Nb 3.16 0.96 8.96", "Nb 2.53 6.31 6.79", "Nb -0.94 2.10 6.79", "Nb 5.45 7.68 6.77", "Nb 1.97 3.47 6.77", "Nb 4.53 2.10 6.74", "Nb -2.91 6.32 6.74", "Nb 7.46 3.44 6.73", "Nb 0.01 7.66 6.73", "Nb 6.93 0.77 6.58", "Nb -0.52 4.99 6.58", "Nb 4.91 5.00 6.54", "Nb 1.43 0.79 6.54"]}, "run_times": ["r²SCAN+rVV10 relaxation of the starting surface in our DFT code, with other functionals' single points (60 atoms): 4,044 s on 16 vCPUs (Intel Xeon).", "r²SCAN+rVV10 relaxations of a gas in our DFT code, with other functionals' single points, 5 runs (1 to 4 atoms): 29 to 966 s each on 8 vCPUs (AMD EPYC, Intel Xeon).", "relaxations with the treatment undone, on the learned potential PET-MAD-S (1.6): 15 s on 32 vCPUs (Intel Xeon 6975P-C).", "r²SCAN+rVV10 relaxations of the surfaces that products leave behind, in our DFT code, with other functionals' single points, 2 runs (59 to 71 atoms): 915 to 1,923 s each on 32 vCPUs (AMD EPYC, AMD EPYC 9755).", "basin hopping on the learned potentials PET-MAD-XS and PET-MAD-S (1.6), 2 runs (72 atoms): 1,210 to 1,613 s each on 16 vCPUs (AMD EPYC, Intel Xeon).", "random changes to structures, with no calculation: 7 s on 4 vCPUs (Intel Xeon).", "relaxations with a learned potential, and not DFT, 3 runs (72 atoms): 2 to 11 s each on one shared H100.", "r²SCAN+rVV10 relaxations of a coverage's candidates in our DFT code, with other functionals' single points, 2 runs (72 atoms): 3,250 to 5,647 s each on 32 vCPUs (AMD EPYC, Intel Xeon)."]}